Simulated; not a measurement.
{"formula": "La2YGaN", "space_group": "P4/mmm", "property": "plasma frequency and Fermi velocity", "method": {"name": "r²SCAN", "program": "The DFT code and BoltzTraP2 26.3.1", "known_error": "In our tests on 28 metals, its plasma frequencies missed the measured ones by 13% in the median and were mostly too high, most of all in the magnets Fe and FeSn, at 1.7 and 2.6 times the measured."}, "notes": ["BoltzTraP2 interpolated the bands from 165 irreducible k-points. The sums over the Fermi surface are at 300 K, without spin–orbit coupling. The plasma frequency is Drude's, unscreened. All electrons are taken to have one mean free path λ, which isn't calculated. Correlations that make electrons heavier are left out."], "structure": {"cell": {"a": 5.065, "c": 4.783}, "sites": [["La", "2e", 0, 0.5, 0.5], ["Y", "1a", 0, 0, 0], ["Ga", "1c", 0.5, 0.5, 0], ["N", "1b", 0, 0, 0.5]], "relaxed_in": "r²SCAN", "starting_structure": "a calculated one from the Alexandria database"}, "values": {"plasma_frequency_eV": 3.11, "rms_fermi_velocity_1e5_m_per_s": 4.65, "resistivity_times_mean_free_path_1e-16_ohm_m2": 23.9, "lowest_plasma_frequency_eV": 3.11, "highest_plasma_frequency_eV": 3.12, "resistivity_times_mean_free_path_along_best_axis_1e-16_ohm_m2": 23.4, "resistivity_times_mean_free_path_along_worst_axis_1e-16_ohm_m2": 24.1}, "ground_state": {"method": "r²SCAN", "program": "dft", "energy_above_hull_meV_per_atom": 108, "magnetic_order": "none"}, "notes_on_the_results": {"notes": ["The plasma frequency is 3.11 eV in the ab plane and 3.12 along c, with a root mean square of 3.11. On their own k-mesh, these sums have 0.42 states per eV and atom at the Fermi level.", "The resistivity times λ is 24.1 × 10⁻¹⁶ Ω m² in the ab plane and 23.4 along c, with a harmonic mean of 23.9."]}, "run_times": {"this_property": ["r²SCAN single point with band energies, 3 runs (5 atoms, 360 k-points): from 8 s (bands at 70 k-points) to 15 s (bands at 320 k-points) on 4 vCPUs, summing to 34 s.", "BoltzTraP2, band interpolation and Boltzmann transport, 2 runs (5 atoms): 3 s (5 bands, 70 irreducible k-points) and 4 s (6 bands, 165 irreducible k-points) on 4 vCPUs (AMD EPYC).", "Together these used 2.7 vCPU-minutes."]}}